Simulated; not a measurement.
{"material": "amorphous AlN", "defect": "Mg in place of Al", "method": "These results are calculated by density functional theory, in the hybrid HSE06 unless a key names another functional. The film is modelled by 6 periodic cells, with no surface, which were chosen from 12 for a low energy and a wide gap. First the learned potential PET-MAD-S 1.6 quenched them from the melt at about 100 K/ps, with springs to keep hot anions from pairing. r²SCAN then aged each by keeping whichever of over 100 local disturbances lowered it, and r²SCAN+rVV10 relaxed it to zero stress. Plain r²SCAN then relaxed its atoms once more. Each site is a random Al atom of a cell. The film only relaxes about the defect, and isn't melted or annealed with it, so an impurity that was there during growth may be bonded otherwise. Our plane-wave PAW DFT code relaxed each charge at fixed volume and spin, first in r²SCAN (500 eV) from distorted starts and from the neighbouring charges' structures, and then in HSE06 (450 eV) from the best of those, at the k-point (¼, ¼, ¼), with Γ too for the band edges. Spin–orbit coupling and zero-point motion are left out. Charged cells have Kumagai and Oba's correction, and vertical levels that of Gake et al., both in our own code, with the film's dielectric constants from perturbation theory in r²SCAN, at Γ in one to three of its cells.", "known_error": "In our tests, mostly on vacancies, H and main-group guests in oxides and nitrides, a site's thermodynamic level in HSE06 moved by 0.05 eV in VASP at the same structures (root mean square), by 0.2 in a cell four times as large, and by 0.2 with 60% more starts, which moved a mean of six sites by 0.1. Most hardly moved, and a few by 1 eV or more. Those starts moved HSE06's vertical levels by 0.4 eV, and formation energies in both HSE06 and r²SCAN by 0.2, apart from two sites in Si₃N₄. Where we compared them, HSE06's gaps of such cells lay from about 1.5 eV under measured ones (SiO₂ and AlN) to about 1 over (Nb₂O₅), so whether a level near an edge is in a real film's gap isn't settled.", "check_against_measurements": "We found no measured level of an identified defect in an amorphous nitride. In HSE06, eleven vertical levels in amorphous oxides were 0.9 eV from measured absorption, photoemission and detrapping energies (root mean square), which misses our bar of 0.6, though an absorption also has the attraction that these leave out. The error in a change was 1.2 eV, against 2.1 for predicting none. HSE06's thermodynamic levels in two silicate glasses failed against redox potentials in melts: under 80% of pairs were in order, and changes were worse than predicting none. A melt compensates each charge and these cells don't, and the errors follow the defect's charge, by about 1 eV for each unit.", "definitions": "A level is the Fermi level at which two relaxed charges are equal in energy, whatever barrier lies between them. A vertical level keeps the atoms of its first charge, and has no attraction between electron and hole. Each method's edges are its own highest filled and lowest empty levels of the same cell with nothing added. They can be tail states, and they and the film's own traps can lie on the miscoordinated atoms that a fast quench leaves. U is the level at which a charge gains an electron less that at which it loses one. It is given only at sites where every carrier is on or beside the defect, and the spin on the Mg changes in both steps with no bond between anions made or broken, so its mean needn't be the difference of the mean levels. A carrier counts as spread if under about half of it lies in a sphere of 15 atoms' volume. So small a cell can't hold a shallow, hydrogen-like state. A state with no unpaired electron is spin-restricted. Each method has its own state of each charge, which is the lowest that it found, except that one with a spread carrier has to be 0.7 eV lower to count, and one with a carrier trapped elsewhere 0.5 eV. Charges that weren't tried can be lower, as the film itself can trap further carriers. A bond is any contact within 0.45 Å of the covalent radii's sum that no third atom bridges at over 80°. Formation energies have the Fermi level at the method's own valence edge, and exchange atoms with hcp Mg and fcc Al. They leave out what the glass itself gained, where undoing the defect shows a gain. If the Mg held all the change, its formal valence would be the charge plus 3. An atom's spin or share is that in its Voronoi cell.", "charges_tried": ["0", "−1"], "site": "4 of 6", "place_angstrom": [3.07, 3.38, 2.06], "bonds_of_the_Al_that_was_there_in_r2scan": "N at 1.94, N at 1.97, N at 2.00, N at 2.00, N at 2.04 Å", "the_host_cells_atoms_by_number_of_bonds_in_r2scan": {"Al": {"3": 1, "4": 46, "5": 7}, "N": {"3": 2, "4": 48, "5": 4}}, "structure_before_relaxing_made_from_the_r2scan_host": {"lattice_angstrom": [[10.64, 0.032, 0.076], [0.032, 10.43, -0.013], [0.077, -0.012, 10.576]], "positions_angstrom": {"Al1": [0.08, 3.07, 1.51], "Al2": [7.61, 7.32, 9.14], "Al3": [1.9, 0.42, 2.37], "Al4": [6.91, 9.7, 7.5], "Al5": [1.07, 4.01, 9.24], "Al6": [3.05, 5.89, 10.3], "Al7": [10.5, 1.34, 9.67], "Al8": [6.31, 9.8, 10.33], "Al9": [8.02, 2.43, 0.24], "Al10": [1.27, 5.25, 1.97], "Al11": [1.9, 6.52, 4.48], "Al12": [4.07, 3.33, 9.37], "Al13": [9.0, 4.56, 8.73], "Al14": [5.57, 10.04, 2.49], "Al15": [0.2, 6.33, 6.88], "Al16": [3.34, 9.03, 0.44], "Al17": [6.84, 1.03, 5.59], "Al18": [6.19, 1.98, 8.67], "Al19": [9.83, 1.32, 5.18], "Al20": [0.32, 9.42, 4.92], "Al21": [7.14, 7.57, 1.67], "Al22": [8.48, 9.58, 3.5], "Al23": [8.55, 4.41, 5.58], "Al24": [6.03, 8.56, 4.52], "Al25": [3.07, 5.5, 7.19], "Al26": [9.64, 6.77, 3.81], "Al27": [3.93, 2.73, 6.53], "Al28": [3.9, 0.07, 8.43], "Al29": [5.58, 2.26, 0.91], "Al30": [10.1, 0.77, 2.19], "Al31": [7.27, 4.97, 2.44], "Al32": [9.98, 9.31, 7.76], "Al33": [0.58, 8.18, 1.86], "Al34": [7.62, 2.28, 3.06], "Al35": [5.61, 3.94, 4.78], "Al36": [4.65, 7.67, 8.6], "Al37": [6.13, 4.9, 7.8], "Al38": [1.31, 8.48, 9.44], "Al39": [6.55, 5.11, 10.47], "Al40": [1.56, 1.09, 7.09], "Al41": [4.76, 6.52, 5.56], "Al42": [9.36, 9.02, 0.22], "Al43": [3.12, 8.49, 3.56], "Al44": [0.72, 3.85, 6.39], "Al45": [4.42, 5.67, 2.53], "Al46": [8.21, 7.48, 5.93], "Al47": [4.45, 10.44, 5.56], "Al48": [2.36, 1.4, 10.29], "Al49": [4.65, 2.03, 3.53], "Al50": [9.65, 6.08, 0.57], "Al51": [1.67, 2.32, 4.13], "Al52": [2.36, 8.47, 6.65], "Al53": [8.63, 2.49, 7.47], "N54": [3.01, 5.25, 1.38], "N55": [9.71, 9.47, 2.03], "N56": [10.6, 0.18, 6.51], "N57": [4.95, 9.48, 0.95], "N58": [7.79, 4.22, 7.28], "N59": [4.72, 4.62, 6.38], "N60": [1.64, 5.47, 5.97], "N61": [10.68, 4.83, 8.02], "N62": [0.83, 1.36, 0.94], "N63": [3.75, 7.24, 6.98], "N64": [3.74, 6.7, 3.94], "N65": [1.8, 8.37, 4.89], "N66": [5.96, 6.11, 1.59], "N67": [8.29, 8.37, 7.62], "N68": [3.0, 1.65, 3.05], "N69": [4.53, 3.91, 3.27], "N70": [0.29, 4.58, 0.42], "N71": [9.78, 2.97, 5.95], "N72": [6.18, 9.81, 5.86], "N73": [5.14, 1.95, 5.31], "N74": [9.07, 2.22, 1.83], "N75": [2.22, 9.07, 2.0], "N76": [7.67, 8.48, 10.61], "N77": [9.43, 6.05, 5.59], "N78": [1.22, 3.64, 2.88], "N79": [6.49, 6.97, 5.33], "N80": [6.93, 3.66, 1.12], "N81": [2.08, 2.57, 5.98], "N82": [2.85, 4.7, 8.9], "N83": [5.98, 6.44, 8.87], "N84": [4.34, 1.9, 8.16], "N85": [7.38, 3.95, 4.11], "N86": [0.79, 7.99, 7.64], "N87": [1.35, 2.11, 8.81], "N88": [9.18, 2.68, 9.31], "N89": [6.01, 1.41, 2.54], "N90": [8.37, 5.76, 9.91], "N91": [7.35, 1.2, 7.38], "N92": [10.2, 10.01, 9.45], "N93": [0.72, 6.65, 3.0], "N94": [8.64, 6.3, 2.25], "N95": [5.84, 3.79, 9.25], "N96": [2.64, 10.11, 9.72], "N97": [5.47, 9.42, 8.65], "N98": [0.48, 0.73, 3.77], "N99": [3.13, 7.59, 9.82], "N100": [10.71, 7.64, 0.24], "N101": [6.7, 1.21, 10.29], "N102": [3.04, 10.24, 6.79], "N103": [3.68, 2.52, 0.43], "N104": [9.35, 8.5, 4.69], "N105": [8.22, 0.94, 4.32], "N106": [6.93, 8.87, 2.96], "N107": [4.47, 9.58, 3.95], "Mg108": [3.07, 3.38, 2.06]}}, "gap_in_hse06_ev": 3.6, "gap_in_r2scan_ev": 2.86, "levels": [{"charges": "0/−1", "above_valence_edge_in_hse06_ev": 0.51, "below_conduction_edge_in_hse06_ev": 3.09, "above_valence_edge_in_r2scan_ev": 0.01, "notes_on_hse06": ["Here the spin changes on the atoms beside the Mg, and hardly on the Mg itself."]}], "vertical_levels": [{"from_charge": "0", "to_charge": "−1", "above_valence_edge_in_hse06_ev": 1.42, "below_conduction_edge_in_hse06_ev": 2.18}], "states_in_hse06": [{"charge": "0", "unpaired_electrons": 1, "carriers": "on or beside the defect", "lowest_of_the_charges_tried_at_fermi_levels": "below 0.51 eV", "formation_energy_in_r2scan_ev": 2.37, "bonds_of_the_added_Mg": "N at 2.00, N at 2.09, N at 2.10, N at 2.21, N at 2.32 Å", "atoms_with_most_spin": [{"atom": "N69", "spin": 0.81, "from_the_added_atom_angstrom": 2.3, "bonds": "Al at 1.90, Al at 1.96, Al at 1.96, Mg at 2.32 Å"}], "other_minima": [{"uncorrected_energy_over_this_in_hse06_ev": -0.15, "unpaired_electrons": 1, "carriers": "some trapped elsewhere in the film"}], "unpaired_electrons_tried_in_either_method": [1], "starts": {"HSE06": 3, "r²SCAN": 8}, "largest_force_ev_per_angstrom": 0.007, "relaxed_positions_of_atoms_that_moved_over_0.15_angstrom": {"Al35": [5.75, 3.92, 4.91], "N69": [4.7, 4.0, 3.34], "N78": [1.06, 3.68, 2.98], "N103": [3.74, 2.4, 0.33], "Mg108": [2.98, 3.32, 1.93]}}, {"charge": "−1", "unpaired_electrons": 0, "lowest_of_the_charges_tried_at_fermi_levels": "above 0.51 eV", "formation_energy_in_r2scan_ev": 2.38, "correction_included_in_hse06_ev": 0.18, "bonds_of_the_added_Mg": "N at 2.03, N at 2.09, N at 2.13, N at 2.17, N at 2.23 Å", "unpaired_electrons_tried_in_either_method": [0], "starts": {"HSE06": 1, "r²SCAN": 6}, "largest_force_ev_per_angstrom": 0.041, "relaxed_positions_of_atoms_that_moved_over_0.15_angstrom": {"N78": [1.06, 3.66, 2.98], "N103": [3.74, 2.41, 0.34]}}]}